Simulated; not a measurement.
{"formula": "Mg3Hf2TaN6", "space_group": "C2/m", "property": "electric field gradients and quadrupole couplings", "method": {"name": "r²SCAN", "program": "dft", "known_error": "In our tests on 74 crystals, 83 quadrupole couplings of various elements lay typically 10% from the measured ones, and within 25% four times in five, though small ones can be far off."}, "notes": ["The gradients are for atoms at rest. Vzz is the tensor's principal value of largest size. A coupling is the size of eQVzz/h, for the isotope's tabulated quadrupole moment Q (Stone, IAEA, INDC(NDS)-0833, 2021). A site's number counts its element's sites in the structure's order.", "Spin–orbit coupling is left out, which can move the gradients at and beside Hf and Ta. In our tests it moved some heavy elements' by next to nothing, and Bi's in Bi₂Se₃ by over half."], "caution": "Some of these results are doubtful; see the notes after them.", "structure": {"cell": {"a": 13.662, "b": 3.132, "c": 6.279, "beta": 103.21}, "sites": [["Mg", "2a", 0, 0, 0], ["Mg", "4i", 0.334, 0, 0.6681], ["Hf", "4i", 0.334, 0, 0.1673], ["Ta", "2c", 0, 0, 0.5], ["N", "4i", 0.1609, 0, 0.5829], ["N", "4i", 0.1681, 0, 0.0777], ["N", "4i", 0.4993, 0, 0.261]], "relaxed_in": "r²SCAN", "starting_structure": "a calculated one from the Alexandria database"}, "values": {"sites": {"Mg1": {"Vzz_1e21_V_per_m2": -0.64, "asymmetry": 0.03, "isotope": "25Mg", "quadrupole_coupling_size_MHz": 3.08, "highest_NQR_line_MHz": 0.925}, "Mg2": {"Vzz_1e21_V_per_m2": 0.36, "asymmetry": 0.02, "isotope": "25Mg", "quadrupole_coupling_size_MHz": 1.73, "highest_NQR_line_MHz": 0.518}, "Hf": {"Vzz_1e21_V_per_m2": 2.51, "asymmetry": 0.25, "isotope": "177Hf", "quadrupole_coupling_size_MHz": 204, "highest_NQR_line_MHz": 43.5}, "Ta": {"Vzz_1e21_V_per_m2": 5.93, "asymmetry": 0.74, "isotope": "181Ta", "quadrupole_coupling_size_MHz": 455, "highest_NQR_line_MHz": 91.8}, "N1": {"Vzz_1e21_V_per_m2": 0.38, "asymmetry": 0.43, "Vzz_axis": "along its bonds to Mg and Ta", "isotope": "14N", "quadrupole_coupling_size_MHz": 0.19, "highest_NQR_line_MHz": 0.163}, "N2": {"Vzz_1e21_V_per_m2": 0.33, "asymmetry": 0.39, "Vzz_axis": "at 69° to its shortest bond (to Hf)", "isotope": "14N", "quadrupole_coupling_size_MHz": 0.161, "highest_NQR_line_MHz": 0.137}, "N3": {"Vzz_1e21_V_per_m2": -0.66, "asymmetry": 0.9, "Vzz_axis": "along its bonds to Hf and Mg", "isotope": "14N", "quadrupole_coupling_size_MHz": 0.326, "highest_NQR_line_MHz": 0.317}}}, "ground_state": {"method": "r²SCAN", "program": "dft", "energy_above_hull_meV_per_atom": 50, "magnetic_order": "none"}, "notes_on_the_results": {"notes": ["By Löwdin's projections, N1's p orbital along the axis of Vzz holds 1.51 electrons, and the two across it 1.52 each on average; N2's p orbital along the axis of Vzz holds 1.51 electrons, and the two across it 1.53 each on average; N3's p orbital along the axis of Vzz holds 1.53 electrons, and the two across it 1.50 each on average. These counts move charge from anions to cations, so they compare only between sites with like neighbours, and to about 0.03 electron. In our tests an imbalance of under 0.2 electron followed the gradient poorly.", "At Mg1, Mg2, Hf and Ta, a coarser mesh of k-points may change the gradient by up to a quarter, or by 0.04 × 10²¹ V/m² where it is small.", "Where the asymmetry is near 1, Vzz's sign and axis say little.", "The remaining notes are on the crystal's structure and ground state.", "The ground state's Fermi level lies about 1.1 eV above a gap of about 1.0 eV, with 1 electron between them for every 12 atoms."]}, "run_times": {"this_property": ["r²SCAN single point with electric field gradients, 2 runs (12 atoms): 7 s (756 k-points) and 22 s (1,440 k-points) on 16 vCPUs (AMD EPYC).", "r²SCAN single point (12 atoms, 756 k-points): 17 s on 16 vCPUs (AMD EPYC).", "Together these used 12 vCPU-minutes."]}}